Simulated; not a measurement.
{"formula": "KNiIrF6", "space_group": "Imma", "property": "Bader charges", "method": {"name": "r²SCAN+U (U = 2.4 eV on Ni), with Bader's analysis of the density", "program": "our DFT code", "known_error": "In our tests on over 100 crystals, our DFT code's and VASP's mean charges of an element differed by 0.01 e in the median, and by about 0.3 e at most, in perchlorates, where our DFT code's match a calculation with all the electrons."}, "notes": ["Sites are numbered by element in the order of the structure's list, and are given only where an element's atoms differ by 0.05 e or more.", "A Bader charge is not an oxidation state: in a salt it's usually smaller, and in an alloy it also counts how the atoms share the space.", "Our own script averages the atoms' charges, and gives any maximum of the density on a bond between two like atoms of a non-metal or metalloid to those atoms.", "The values leave out spin–orbit coupling.", "The remaining notes are on the crystal's structure and ground state.", "In our tests on five chlorides and bromides, the gap in r²SCAN with a U was up to 1.5 eV too narrow. We have tested no fluoride, whose gap may be several eV too narrow.", "With spin–orbit coupling a gap in r²SCAN+U is usually too narrow, so it needn't be nearer the real one than the gap without.", "r²SCAN+U can choose the wrong magnetic order, or give one to a crystal that really has none."], "structure": {"cell": {"a": 7.109, "b": 7.284, "c": 10.345}, "sites": [["K", "4e", 0, 0.25, 0.6672], ["Ni", "4a", 0, 0, 0], ["Ir", "4c", 0.25, 0.25, 0.25], ["F", "4e", 0, 0.25, 0.341], ["F", "4e", 0, 0.25, 0.9336], ["F", "16j", 0.2057, 0.0375, 0.1309]], "relaxed_in": "r²SCAN+U (U = 2.4 eV on Ni)", "starting_structure": "a calculated one from the Alexandria database"}, "values": {"mean_charges_e": {"K": 0.94, "Ni": 1.5, "Ir": 1.73, "F": -0.69}, "charges_of_unlike_sites_e": {"F1": -0.62, "F2": -0.77, "F3": -0.69}, "mean_basin_volumes_Å3": {"K": 23.2, "Ni": 8.6, "Ir": 14.4, "F": 14.1}}, "ground_state": {"method": "r²SCAN+U", "program": "our DFT code", "energy_above_hull_meV_per_atom": 61, "magnetic_order": "antiferromagnetic"}, "notes_on_the_results": {"notes": ["The basins leave out 2% of the cell, where the density is under 0.001 electrons per bohr³."]}, "run_times": {"this_property": ["Our DFT code, r²SCAN+U single point with Bader charges (18 atoms, 144 k-points, spin-polarised): 51 s on 16 vCPUs (Intel Xeon)."]}}